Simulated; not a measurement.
{"formula": "LaCuGeN", "space_group": "P4/nmm", "property": "optical response and colour of a metal", "method": {"name": "r²SCAN", "program": "dft", "known_error": "In our tests on 21 metals, its reflectance near 633 nm missed the measured one by 4 percentage points in the median, but by 19 to 28 in copper, TiN and AuAl₂, and in an earlier test by 38 in VN."}, "notes": ["The spectrum is that of independent particles, without local fields or spin–orbit coupling. The free electrons' damping isn't calculated, but taken as 0.1 eV. The transitions between bands are smeared by 0.1 eV, and their lifetimes, which would smooth peaks and dips, are left out.", "A reflectance is a flat surface's at normal incidence, and the colour is that of its mirror reflection in daylight. They and ε are means over polarisations. The film is free-standing and has that mean ε, and the sunlight is AM1.5G. The sphere is far smaller than the wavelength, and a value for a range is a mean over photon energy. The dip is the lowest clear local minimum from 390 to 750 nm, and its place is only rough.", "r²SCAN puts the filled d bands of Cu too high, so any transitions from them begin too low, in a true metal by some tenths of an eV. r²SCAN misplaces the f levels of La, so the transitions from or to them are unreliable.", "The lowest plasmon is taken as the first energy at which ε₁ rises through zero with an ε₂ under 2, or under 5 if that zero is sharp. The strongest peak of energy loss can lie far higher. Over 8 eV ε₁ often grazes zero, so the plasmon can be many eV wide, and another zero could have counted. Its energy hasn't been tested against measurement."], "values": {"unscreened_plasma_energy_of_free_electrons_eV": 4.37, "least_unscreened_plasma_energy_over_polarisations_eV": 2.2, "polarisation_of_plasmon_and_onset": "across c", "lowest_plasmon_eV": 13.33, "interband_onset_eV": null, "reflectance_percent": {"450 nm": 28, "550 nm": 28, "633 nm": 42, "650 nm": 44}, "permittivity_at_633_nm": {"ε1": 4.2, "ε2": 8.2}, "dip_in_reflectance": {"wavelength_nm": 500, "reflectance_percent": 25}, "interband_ε2": {"0.5 eV": 6.1, "0.75 eV": 17, "1 eV": 6.5, "1.25 eV": 4.8, "1.5 eV": 8.2, "2 eV": 7.9, "3 eV": 8.2, "5 eV": 8.2}, "colour_CIELAB": {"L*": 62, "a*": 13, "b*": 4, "C*": 14}, "sunlight_absorbed_by_an_opaque_piece_percent": 54, "daylight_through_a_10_nm_film_percent": 51, "width_of_hyperbolic_range_eV": 0.43, "absorption_of_a_small_sphere_in_water_um2_per_um3": {"400 to 700 nm": 18, "700 to 1350 nm": 10}, "mean_interband_ε2_from_800_to_2500_nm": 8.8}, "structure": {"origin_choice": 2, "cell": {"a": 3.903, "c": 8.696}, "sites": [["La", "2c", 0.25, 0.25, 0.3469], ["Cu", "2a", 0.75, 0.25, 0], ["Ge", "2c", 0.25, 0.25, 0.8416], ["N", "2c", 0.25, 0.25, 0.6227]], "relaxed_in": "r²SCAN", "starting_structure": "a calculated one from the Alexandria database"}, "ground_state": {"method": "r²SCAN", "program": "dft", "energy_above_hull_meV_per_atom": 0, "magnetic_order": "none"}, "notes_on_the_results": {"notes": ["The free electrons' plasma energy is 4.37 eV (5.1 across c and 2.2 along c). The plasmon is given for light polarised across c, where the crystal conducts best. That polarisation's ε₁ first rises through zero at 2.14 eV, but with an ε₂ of 3.9 that is too damped to count as a plasmon. With such a loss a zero counts only if its width is under a fifth of its energy, and this one's width is 0.76 eV. The lowest zero that is sharp, or has little loss, is the plasmon at 13.33 eV.", "Up to 8 eV, the mean ε₂ of the transitions between bands has local peaks of 17 at 0.7 eV, 8.8 at 1.6 eV and 10 at 3.3 eV. For light polarised across c, the ε₂ of the transitions between bands is already over 1 at 0.3 eV, the lowest energy that is looked at, so no onset is given. A clear window, in which it stays under 1 just above the plasmon, is looked for only where the plasmon lies under 5 eV.", "At 633 nm, by axis, ε is −1.8 + 5.1i across c and 16 + 14i along c. Depending on the polarisation, it reflects 41% across c and 44% along c, a contrast of 4 points by the unrounded values.", "Between 0.5 and 5 eV, a small sphere of it in water absorbs with its most prominent peak at 2.01 eV, where its cross-section for each volume is 27 μm² per μm³ and ε is −1.3 + 4.7i for the polarisation that absorbs most. By 5 eV that cross-section has risen further, to 41. The sphere's plasmon needs ε₁ near −3.5 and a small ε₂.", "From 0.88 eV to 1.31 eV the crystal is hyperbolic: ε₁ is negative for one polarisation and positive for another, and in both larger in size than ε₂. The loss matters least at 1.08 eV, where ε is −17 + 7.8i across c and 11 + 4.9i along c. Its lower end is set by the positive ε₁, and just beyond it ε is 8.0 + 8.1i along c. Its upper end is set by the negative ε₁, and just beyond it ε is −6.2 + 6.5i across c."]}, "run_times": {"this_property": ["r²SCAN single point with independent-particle optics (8 atoms, 432 k-points, 114 bands, k·p interpolation between the k-points): 80 s on 4 vCPUs (AMD EPYC)."]}}